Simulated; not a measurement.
{"formula": "BiNbO4", "space_group": "C2", "property": "phonon spectrum", "method": {"name": "harmonic phonons by finite displacements in r²SCAN", "program": "Our DFT code for the forces and phonopy 4.13 for the interpolation, with our own scripts for the force constants and sums", "known_error": "In our tests of r²SCAN, 11 of 136 crystals with a measured structure had an imaginary mode, and in 7 crystals whose lowest mode was at 20i to 73i cm⁻¹, VASP's lay within 9 cm⁻¹ of it."}, "notes": ["The force constants are from frozen waves at 10 distinct wavevectors, on a superlattice that is at least 11 Å across.", "The LO–TO splitting is from Born charges and ε∞ found by perturbation theory in our DFT code with r²SCAN.", "The optical frequencies at Γ are without the shift of the longitudinal modes.", "The zone's boundary is listed only where a wave doubles the cell.", "The dispersion's lines are in the reciprocal axes of the conventional cell, and run from Γ up to the wave that doubles the primitive cell. A point with * is interpolated, which is least sure for the lowest branches, and can make a real mode imaginary. At ζ = 0 the longitudinal modes have their shift for that direction. A mode with * that lies below the lowest calculated one may be the interpolation's own error.", "A negative frequency is an imaginary one.", "Wavevectors q are in the reciprocal axes of the conventional cell.", "The vibrations are calculated without spin–orbit coupling, which can shift them with such heavy atoms.", "The remaining notes are on the crystal's structure and ground state.", "With spin–orbit coupling a gap in r²SCAN is usually too narrow, so it needn't be nearer the real one than the gap without."], "caution": "Some of these results are doubtful; see the notes after them.", "values": {"has_imaginary_modes": true, "most_imaginary_frequency_cm-1": -64, "most_imaginary_at": "q = (1, 0, 0)", "highest_frequency_cm-1": 849, "optical_frequencies_at_gamma_cm-1": [68, 117, 138, 185, 221, 279, 287, 322, 356, 387, 427, 554, 598, 613, 732], "highest_longitudinal_frequency_at_gamma_cm-1": 775, "frequencies_at_zone_boundary_cm-1": {"q = (1, 0, 0)": [-64, 89, 93, 117, 125, 185, 189, 225, 259, 264, 335, 363, 438, 490, 535, 675, 690, 849], "q = (1, 0, 1/2)": [-29, 78, 88, 128, 152, 180, 205, 224, 260, 278, 291, 362, 441, 483, 606, 610, 710, 848], "q = (0, 0, 1/2)": [19, 54, 91, 111, 139, 144, 172, 221, 284, 295, 297, 380, 397, 442, 592, 611, 733, 735], "q = (1/2, 1/2, 1/2)": [26, 39, 96, 126, 148, 167, 173, 233, 253, 281, 321, 354, 407, 474, 593, 638, 656, 817], "q = (1/2, 1/2, 0)": [33, 40, 103, 123, 157, 171, 186, 236, 249, 290, 328, 354, 407, 484, 546, 600, 710, 822]}, "dispersion_cm-1": {"(ζ, 0, 0)": {"ζ = 0": [0, 0, 0, 115, 138, 146, 198, 221, 287, 295, 322, 357, 427, 510, 554, 613, 732, 775], "ζ = 1/4*": [17, 31, 72, 121, 132, 151, 181, 231, 266, 295, 335, 349, 414, 514, 552, 618, 725, 793], "ζ = 1/2": [29, 60, 97, 122, 123, 151, 176, 228, 252, 297, 332, 347, 422, 507, 544, 631, 716, 821], "ζ = 3/4*": [-52, 90, 92, 107, 127, 155, 207, 213, 259, 278, 333, 357, 436, 496, 537, 654, 704, 841], "ζ = 1": [-64, 89, 93, 117, 125, 185, 189, 225, 259, 264, 335, 363, 438, 490, 535, 675, 690, 849]}, "(0, ζ, 0)": {"ζ = 0": [0, 0, 0, 68, 117, 141, 185, 221, 279, 292, 328, 356, 387, 496, 554, 598, 732, 767], "ζ = 1/4*": [-33, 30, 59, 65, 127, 150, 180, 225, 268, 282, 344, 349, 402, 491, 549, 613, 716, 789], "ζ = 1/2": [-60, 60, 76, 95, 139, 166, 178, 223, 243, 298, 331, 359, 424, 486, 542, 646, 695, 820], "ζ = 3/4*": [-64, 80, 97, 117, 125, 176, 184, 226, 233, 301, 324, 362, 435, 488, 537, 677, 680, 842], "ζ = 1": [-64, 89, 93, 117, 125, 185, 189, 225, 259, 264, 335, 363, 438, 490, 535, 675, 690, 849]}, "(0, 0, ζ)": {"ζ = 0": [0, 0, 0, 117, 138, 152, 199, 221, 281, 287, 322, 368, 414, 427, 589, 613, 732, 740], "ζ = 1/8*": [-12, 22, 38, 116, 132, 155, 195, 222, 281, 288, 318, 370, 408, 433, 590, 612, 732, 739], "ζ = 5/24*": [-14, 34, 61, 114, 127, 157, 189, 223, 281, 288, 313, 373, 403, 438, 590, 612, 733, 738], "ζ = 1/4*": [-13, 40, 70, 113, 125, 158, 185, 223, 282, 288, 310, 374, 402, 439, 591, 612, 733, 738], "ζ = 3/8*": [10, 51, 87, 112, 127, 154, 175, 222, 283, 291, 302, 379, 398, 441, 592, 611, 733, 736], "ζ = 1/2": [19, 54, 91, 111, 139, 144, 172, 221, 284, 295, 297, 380, 397, 442, 592, 611, 733, 735]}}, "density_of_states": {"bin_width_cm-1": 50, "percent_of_modes": [6, 7, 13, 10, 8, 9, 6, 5, 6, 5, 1, 4, 5, 3, 3, 1, 4], "percent_imaginary": 2.3}, "mean_frequency_cm-1": null, "zero_point_energy_meV_per_atom": null, "vibrational_entropy_J_per_K_mol_atoms": null, "isochoric_heat_capacity_J_per_K_mol_atoms": null}, "measured": ["Measured on BiNbO4 (Pnna): highest zone-centre phonon 894 cm⁻¹ (powder, Raman scattering at room temperature)."], "structure": {"cell": {"a": 6.081, "b": 5.625, "c": 5.816, "beta": 111.22}, "sites": [["Bi", "2a", 0, 0, 0], ["Nb", "2b", 0, 0.3713, 0.5], ["O", "4c", 0.1348, 0.2892, 0.8487], ["O", "4c", 0.2472, 0.0778, 0.4513]], "relaxed_in": "r²SCAN", "starting_structure": "a calculated one from the Alexandria database"}, "ground_state": {"method": "r²SCAN", "program": "our DFT code", "energy_above_hull_meV_per_atom": 105, "magnetic_order": "none"}, "notes_on_the_results": {"notes": ["There are imaginary modes at 4 of the 10 wavevectors that were calculated. The lowest calculated mode is 64i cm⁻¹ at the zone-boundary point q = (1, 0, 0). It has 65% of its kinetic energy on Bi and 31% on O. O moves furthest. So the crystal would distort at 0 K, unless zero-point motion prevents it. Heat can make such a structure stable, which harmonic phonons can't show.", "The sums over the modes don't count as values, since they need every mode to be real. With every imaginary mode, which is 2.3% of all, taken as a real one of the same size, the sums over the zone give a mean frequency of 324 cm⁻¹, a zero-point energy of 60.2 meV per atom, and at 298 K an entropy of 25.2 and a heat capacity of 19.7 J/(K·mol of atoms). The lowest gap in the spectrum runs from 513 to 535 cm⁻¹.", "The remaining notes are on the crystal's structure and ground state.", "The crystal lies 105 meV per atom above another structure of this formula, a measured one (COD 1532718) in space group Pnna.", "Without spin–orbit coupling, a wide gap in r²SCAN of an oxide of Bi is typically within about 10% of the measured edge of absorption."]}, "run_times": {"this_property": ["Our DFT code, r²SCAN single point, 85 runs: from 8 s (6 atoms, 192 k-points) to 42 s (12 atoms, 96 k-points) on 4 vCPUs, summing to 29 min.", "Our DFT code, r²SCAN single point, 37 runs (24 atoms, 48 k-points): 10 to 17 s each on 16 vCPUs, summing to 7.9 min.", "Our DFT code, r²SCAN DFPT permittivity and Born charges with their ground state (6 atoms, 96 k-points, further k-points of its own for the field's response): 19 s on 4 vCPUs (AMD EPYC).", "phonopy, phonon spectrum and thermal properties from given force constants (6 atoms): 3 s on 4 vCPUs (AMD EPYC).", "phonopy, phonon density of states from given force constants (6 atoms): 2 s on 4 vCPUs (AMD EPYC).", "phonopy, phonon dispersion from given force constants (6 atoms): 2 s on 4 vCPUs (AMD EPYC).", "Together these used 4.1 vCPU-hours."]}}